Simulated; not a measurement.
{"formula": "C13H13NO", "space_group": "P-1", "property": "band gap under pressure", "method": {"name": "r²SCAN+rVV10, from cells of slightly less and more volume with the shape and atoms relaxed, at 0 K", "program": "dft", "known_error": "In our tests of r²SCAN on nine mostly stiff crystals without moments, the gap's dE/d ln V was on average 1.0 eV from the measured one and its dE/dP 7 meV per GPa, though a soft crystal's error per GPa can be many times that."}, "notes": ["Its molecules, chains or layers are only weakly bound to one another, so the modulus, and any slope per GPa, is rough.", "The remaining notes are on the crystal's structure and ground state.", "In a crystal of molecules, the gap in r²SCAN+rVV10 was typically 35 to 45% narrower than by G₀W₀ in our tests."], "structure": {"cell": {"a": 5.473, "b": 7.664, "c": 11.616, "alpha": 92, "beta": 92.27, "gamma": 90.78}, "sites": [["C", "2i", 0.0347, 0.2599, 0.4495], ["C", "2i", 0.0809, 0.7264, 0.787], ["C", "2i", 0.1283, 0.3595, 0.261], ["C", "2i", 0.1707, 0.8275, 0.5987], ["C", "2i", 0.1846, 0.3523, 0.3781], ["C", "2i", 0.2295, 0.8218, 0.7162], ["C", "2i", 0.2232, 0.8729, 0.1651], ["C", "2i", 0.2644, 0.8528, 0.2826], ["C", "2i", 0.33, 0.8245, 0.9583], ["C", "2i", 0.3721, 0.7946, 0.0843], ["C", "2i", 0.388, 0.3264, 0.7584], ["C", "2i", 0.4327, 0.3071, 0.8765], ["C", "2i", 0.4603, 0.753, 0.3202], ["H", "2i", -0.0116, 0.7024, 0.9532], ["H", "2i", 0.0772, 0.2563, 0.5412], ["H", "2i", 0.0727, 0.9527, 0.1352], ["H", "2i", 0.1472, 0.9177, 0.3432], ["H", "2i", 0.2436, 0.4342, 0.2061], ["H", "2i", 0.2268, 0.4975, 0.9291], ["H", "2i", 0.2873, 0.9036, 0.5454], ["H", "2i", 0.2332, 0.4027, 0.7294], ["H", "2i", 0.2801, 0.9613, 0.9462], ["H", "2i", 0.3469, 0.4206, 0.4136], ["H", "2i", 0.3905, 0.892, 0.7507], ["H", "2i", 0.4989, 0.8028, 0.9134], ["H", "2i", 0.4964, 0.7375, 0.4117], ["O", "2i", 0.2867, 0.3813, 0.9558], ["N", "2i", 0.1407, 0.7066, 0.9052]], "relaxed_in": "r²SCAN+rVV10", "starting_structure": "a measured one from the Crystallography Open Database"}, "values": {"gap_slope_with_pressure_meV_per_GPa": -137, "gap_slope_with_log_volume_eV": 1.7, "least_direct_gap_slope_with_log_volume_eV": 1.81, "hydrostatic_bulk_modulus_GPa": 12.5}, "ground_state": {"method": "r²SCAN+rVV10", "program": "dft", "energy_above_hull_meV_per_atom": 158, "band_gap_eV": 3.69, "magnetic_order": "none"}, "notes_on_the_results": {"notes": ["With 2% less and more volume (steps of 0.02 in ln V), and the shape and atoms relaxed, the pressure changes by +0.27 and −0.23 GPa, which is a bulk modulus of 12.5 GPa. Each 1% of volume changes a by 0.20%, b by 0.64% and c by 0.14%, and the angles too.", "The r²SCAN+rVV10 gap changes by −34 meV when squeezed and by +34 meV when stretched, so dE/d ln V is 1.70 eV and dE/dP is −136.5 meV per GPa.", "The least direct gap changes by −37 meV when squeezed and by +36 meV when stretched, so its dE/d ln V is 1.81 eV and its dE/dP is −145.5 meV per GPa.", "The remaining notes are on the crystal's structure and ground state.", "Its volume ends 7% smaller than in the measured structure from which it began. The calculation leaves out thermal and zero-point expansion."]}, "run_times": {"this_property": ["r²SCAN+rVV10 relaxation in a fixed cell, 11 runs (56 atoms, 84 k-points): from 17 s (1 step) to 1.8 min (10 steps) on 16 vCPUs, summing to 10 min.", "r²SCAN+rVV10 single point with band energies, 3 runs (56 atoms, 20 k-points): from 11 s (bands at 37 k-points) to 19 s (bands at 35 k-points) on 16 vCPUs, summing to 44 s.", "Together these used 2.9 vCPU-hours."]}}